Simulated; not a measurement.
{"formula": "SrB2S4", "space_group": "P2_1/c", "property": "refractive index and optical absorption", "method": {"name": "r²SCAN by independent particles, moved to HSE06's gap, without excitons, local fields, phonons or spin–orbit coupling", "program": "dft", "known_error": "In our tests on 54 crystals with direct gaps over 1.2 eV, it missed the refractive index measured below the gap by 3% on average, while Abbe numbers were about a quarter too high, and absorption near the edge was often only half the measured."}, "notes": ["The onsets share the error of HSE06's gap. In our tests on 150 semiconductors to which it gave 1 to 4 eV, HSE06 missed the measured gap by 0.3 eV on average, and was up to about 1 eV too narrow in ionic ones.", "The remaining notes are on the crystal's structure and ground state.", "The gap in r²SCAN is typically 20 to 30% too narrow, by our tests."], "values": {"refractive_index_at_long_wavelengths": 2.22, "electronic_permittivity": 4.92, "refractive_index_at_589_nm": 2.29, "refractive_index_at_589_nm_by_polarisation": {"at 49° from a": 2.25, "at 29° from c": 2.29, "along b": 2.32}, "birefringence_at_long_wavelengths": 0.06, "birefringence_at_589_nm": 0.069, "abbe_number": 25, "onset_of_direct_absorption_at_1_per_μm_eV": 4.06, "onset_above_band_gap_eV": 0.24, "onset_of_direct_absorption_at_10_per_μm_eV": 4.67, "direct_absorption_at_589_nm_per_μm": 0, "efficiency_of_an_ideal_solar_cell_0.5_μm_thick_by_direct_absorption_percent": 0.1}, "structure": {"cell": {"a": 6.513, "b": 14.203, "c": 6.12, "beta": 109.98}, "sites": [["Sr", "4e", 0.1894, 0.1034, 0.3044], ["B", "4e", 0.2706, 0.7278, 0.8203], ["B", "4e", 0.4653, 0.5839, 0.5689], ["S", "4e", 0.0855, 0.7389, 0.0064], ["S", "4e", 0.2674, 0.0077, 0.8564], ["S", "4e", 0.3703, 0.5997, 0.83], ["S", "4e", 0.4728, 0.1958, 0.0608]], "relaxed_in": "r²SCAN", "starting_structure": "a measured one from the Crystallography Open Database"}, "ground_state": {"method": "r²SCAN", "program": "dft", "energy_above_hull_meV_per_atom": 0, "magnetic_order": "none"}, "notes_on_the_results": {"notes": ["Every transition is moved up by 0.70 eV, which makes the least direct gap 3.82 eV, as in HSE06. That is also its band gap.", "The transition across r²SCAN's least direct gap, at Γ, is weak: its Kane energy 2|p|²/m is 0.21 eV, as a mean over polarisations. The first transition at that point whose mean Kane energy is 1 eV or more lies 1.40 eV higher.", "Some polarisation reaches 1 per μm at 3.90 eV, and at 4.32 eV all of them do, a spread of 0.41 eV. The first polarisation lies along b and the last at 33° from c, 90° apart.", "Up to 11 eV, the mean ε₂, smoothed, has a peak of 10 at 7.9 eV."]}, "run_times": {"this_property": ["HSE06 single point with band energies (28 atoms, 12 k-points, bands at 1 k-point): 55 s on 16 vCPUs (AMD EPYC).", "r²SCAN single point with independent-particle optics, 2 runs (28 atoms, 30 k-points): 47 s (1 k-point for the optics, 70 empty bands) and 18 min (124 empty bands) on 4 vCPUs (AMD EPYC).", "Together these used 88 vCPU-minutes."]}}